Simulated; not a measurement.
{"formula": "Ba6PoSe5", "space_group": "C2/m", "property": "Bader charges", "method": {"name": "r²SCAN+rVV10, with Bader's analysis of the density", "program": "our DFT code", "known_error": "In our tests on over 100 crystals, our DFT code's and VASP's mean charges of an element differed by 0.01 e in the median, and by about 0.3 e at most, in perchlorates, where our DFT code's match a calculation with all the electrons."}, "notes": ["A Bader charge is not an oxidation state: in a salt it's usually smaller, and in an alloy it also counts how the atoms share the space.", "Our own script averages the atoms' charges, and gives any maximum of the density on a bond between two like atoms of a non-metal or metalloid to those atoms.", "The values leave out spin–orbit coupling.", "The remaining notes are on the crystal's structure and ground state.", "Nearly all the compounds of Po from which the hull is built are copies of like elements' compounds, so a missing competing phase is likelier than usual.", "Without spin–orbit coupling, the gap in r²SCAN+rVV10 of a compound of Pb, Bi or Po can be far wider than the real one, as it is in PbTe and Bi₂Te₃.", "With spin–orbit coupling a gap in r²SCAN+rVV10 is usually too narrow, so it needn't be nearer the real one than the gap without."], "structure": {"cell": {"a": 8.211, "b": 14.215, "c": 8.204, "beta": 109.52}, "sites": [["Ba", "4i", 0.26, 0, 0.7423], ["Ba", "8j", 0.2414, 0.3268, 0.7447], ["Po", "2a", 0, 0, 0], ["Se", "2d", 0, 0.5, 0.5], ["Se", "4g", 0, 0.3331, 0], ["Se", "4h", 0, 0.1642, 0.5]], "relaxed_in": "r²SCAN+rVV10", "starting_structure": "a guess, made by putting other elements into another crystal's structure, with its cell estimated from like compounds, by learned potentials and a fit to DFT's volumes"}, "values": {"mean_charges_e": {"Ba": 1.43, "Po": -1.34, "Se": -1.45}, "mean_basin_volumes_Å3": {"Ba": 28.9, "Po": 55.3, "Se": 44.5}}, "ground_state": {"method": "r²SCAN+rVV10", "program": "our DFT code", "energy_above_hull_meV_per_atom": 19, "magnetic_order": "none"}, "run_times": {"this_property": ["Our DFT code, r²SCAN+rVV10 single point with Bader charges (12 atoms, 100 k-points): 18 s on 16 vCPUs (Intel Xeon)."]}}